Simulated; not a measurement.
{"formula": "Sn3O4", "space_group": "Pbam", "property": "Seebeck coefficient against doping and temperature", "of": {"carriers": "electrons"}, "method": {"name": "Boltzmann equation at a constant relaxation time, on r²SCAN's bands with spin–orbit coupling", "program": "The DFT code and BoltzTraP2 26.3.1", "known_error": "In our only tests with gaps over 1 eV in r²SCAN, on three oxides and TiCoSb, whose gaps reach 2.2 eV, it fell short of all 14 measured coefficients, typically by a third. Our checks add no k-points between the lines that a note describes, so a value can occasionally be off by several times what they show, above all where many bands cross near an edge, as in a supercell."}, "notes": ["Each mass is that of one parabolic band with as many electrons and the same conductivity or Seebeck coefficient.", "The values without an axis are for grains of all orientations side by side.", "While one sign of carrier conducts, the coefficient depends on how the relaxation time changes with energy, and not on its length. The second set of values has scattering in proportion to the density of states, which in doped crystals missed measurements by more, nearly always falling short, and sometimes had the wrong sign.", "The highest power factor is sought among the dopings of 10¹⁷ to 10²¹ per cm³ that give the coefficient the carriers' own sign, and leave the Fermi level within 0.5 eV of the gap.", "Doping only moves the Fermi level in the static crystal's bands, which is crude at 10²¹ per cm³. Phonon drag and polarons are left out, and whether the crystal can be so doped or so heated isn't calculated.", "The remaining notes are on the crystal's structure and ground state.", "The gap in r²SCAN is typically 20 to 30% too narrow, by our tests."], "caution": "The crystal's structure or ground state is in some doubt; see the notes after the results.", "structure": {"cell": {"a": 7.695, "b": 9.302, "c": 3.234}, "sites": [["Sn", "2a", 0, 0, 0], ["Sn", "4h", 0.1054, 0.3164, 0.5], ["O", "4g", 0.1682, 0.1726, 0], ["O", "4h", 0.1219, 0.8959, 0.5]], "relaxed_in": "r²SCAN", "starting_structure": "a guess, made by putting other elements into another crystal's structure, and relaxing or resizing it with learned potentials"}, "values": {"net_doping_per_cm3": [1e+18, 1e+19, 1e+20, 1e+21], "seebeck_coefficient_microvolt_per_K": {"300 K": [-585, -391, -215, -61], "600 K": [-684, -486, -290, -106], "900 K": [-721, -527, -330, -137]}, "seebeck_coefficient_with_scattering_by_density_of_states_microvolt_per_K": {"300 K": [-449, -257, -111, -57], "600 K": [-606, -410, -229, -97], "900 K": [-677, -484, -293, -127]}, "seebeck_coefficient_by_axis_microvolt_per_K": {"a": {"300 K": [-538, -345, -181, -52], "600 K": [-656, -458, -266, -94], "900 K": [-698, -507, -311, -126]}, "b": {"300 K": [-539, -346, -183, -63], "600 K": [-665, -468, -276, -107], "900 K": [-711, -518, -322, -135]}, "c": {"300 K": [-615, -419, -231, -62], "600 K": [-693, -495, -297, -108], "900 K": [-727, -532, -334, -139]}}, "conductivity_over_relaxation_time_1e18_per_ohm_m_s": {"300 K": [0.049, 0.49, 4.6, 41], "600 K": [0.044, 0.44, 4.3, 40], "900 K": [0.042, 0.41, 4.1, 39]}, "conductivity_over_relaxation_time_by_axis_1e18_per_ohm_m_s": {"a": {"300 K": [0.019, 0.19, 1.5, 10], "600 K": [0.013, 0.13, 1.2, 9.4], "900 K": [0.011, 0.11, 1.0, 9.0]}, "b": {"300 K": [0.039, 0.38, 3.1, 22], "600 K": [0.027, 0.27, 2.5, 22], "900 K": [0.024, 0.24, 2.3, 21]}, "c": {"300 K": [0.09, 0.9, 9.3, 91], "600 K": [0.092, 0.92, 9.2, 89], "900 K": [0.09, 0.9, 9.0, 87]}}, "undoped_seebeck_coefficient_microvolt_per_K": {"600 K": -351, "900 K": -299}, "undoped_seebeck_coefficient_with_scattering_by_density_of_states_microvolt_per_K": {"600 K": -164, "900 K": -178}, "undoped_seebeck_coefficient_by_axis_microvolt_per_K": {"a": {"600 K": null, "900 K": null}, "b": {"600 K": -179, "900 K": -184}, "c": {"600 K": -499, "900 K": -390}}, "undoped_conductivity_over_relaxation_time_1e18_per_ohm_m_s": {"600 K": 2.9e-05, "900 K": 0.0039}, "undoped_conductivity_over_relaxation_time_by_axis_1e18_per_ohm_m_s": {"a": {"600 K": 1.1e-05, "900 K": 0.0014}, "b": {"600 K": 1.9e-05, "900 K": 0.0025}, "c": {"600 K": 5.5e-05, "900 K": 0.0078}}, "undoped_carriers_of_each_sign_per_cm3": {"600 K": 410000000000000.0, "900 K": 6.1e+16}, "fermi_level_above_the_conduction_band_bottom_eV": {"300 K": [-0.09, -0.03, 0.04, 0.17], "600 K": [-0.26, -0.14, -0.02, 0.16], "900 K": [-0.45, -0.27, -0.09, 0.14]}, "conductivity_mass_in_electron_masses": {"300 K": [0.57, 0.58, 0.61, 0.68], "600 K": [0.64, 0.65, 0.65, 0.7], "900 K": [0.68, 0.68, 0.69, 0.72]}, "seebeck_mass_in_electron_masses": {"300 K": [2.0, 2.1, 2.4, 2.1], "600 K": [2.2, 2.2, 2.2, 1.9], "900 K": [2.0, 2.0, 2.0, 1.8]}, "highest_power_factor_over_relaxation_time_1e10_W_per_m_K2_s": {"300 K": 25, "600 K": 53, "900 K": 77}, "doping_at_that_power_factor_per_cm3": {"300 K": 3e+20, "600 K": 5e+20, "900 K": 7e+20}, "seebeck_coefficient_at_that_power_factor_microvolt_per_K": {"300 K": -145, "600 K": -162, "900 K": -172}, "gap_of_these_bands_eV": 1.33}, "ground_state": {"method": "r²SCAN", "program": "dft", "energy_above_hull_meV_per_atom": 118, "magnetic_order": "none"}, "notes_on_the_results": {"notes": ["The bands have a gap of 1.33 eV, against a gap of 1.34 eV without spin–orbit coupling.", "Within 0.3 eV of their bottom, the conduction bands have minima at a point near k = (0.4, 0, 0) (2 valleys), at the zone-boundary point k = (0, 0, 0.5) (one valley, 0.05 eV higher) and at the zone-boundary point k = (0.5, 0.5, 0.5) (one valley, 0.09 eV higher). Here k is in the reciprocal axes of the conventional cell. Valleys with a barrier of under 15 meV between them count as one. Where two bands cross, the interpolation can make the crossing look like a valley.", "The sums count the calculated bands' states within 1.2 eV of the band edges, with BoltzTraP2's limit on the Fermi function's argument (fd._FD_XMAX) set to 60. For the second set, our script finds the mean squared velocity at each energy in bins of 0.005 meV, on up to eight randomly shifted k-meshes.", "BoltzTraP2 interpolated the bands from 706 k-points that symmetry leaves distinct, and misses further points near the edges by about 1 meV. The crystal's lattice planes lie up to 9.3 Å apart, so each k-point near a band edge was put on a line of 12 across the zone, at right angles to those planes. As a check, the sums were repeated with lines of half as many, and with a Fourier series that is smoother from one line to the next, each time with other random shifts. That changes the given tables of Seebeck coefficients and conductivities by 4% or less, with a coefficient's size taken as at least 86 μV/K and at most 500. Any that it changes by over 5%, or doesn't give, is null, as is an axis's coefficient wherever its conductivity is. So is any mass or power factor that rests on one, or itself changes by over 10%, or whose best doping isn't settled.", "The undoped values hang on the gap, and the coefficient above all on the assumption that electrons and holes have the same relaxation time. At 600 and 900 K they hold only for a perfect crystal, since a real one's defects can outnumber so few carriers. At 300 K so few carriers cross the gap that they aren't given.", "The remaining notes are on the crystal's structure and ground state.", "Another structure of this formula, one built by analogy with a form of Pb₃O₄, in space group P4_2/mbc, lies 81 meV per atom below the crystal."]}, "run_times": {"this_property": ["r²SCAN+SOC single point with band energies, 4 runs (14 atoms, 40 k-points): from 8 s (bands at 4 k-points) to 50 s (bands at 247 k-points) on 16 vCPUs, summing to 1.8 min.", "r²SCAN+SOC single point with band energies, 2 runs (14 atoms, 40 k-points): 50 s (bands at 168 k-points) and 56 s (bands at 167 k-points) on 16 vCPUs (Intel Xeon).", "BoltzTraP2, band interpolation and Boltzmann transport, 3 runs (14 atoms, 6 bands): from 15 s to 19 s (both of those: 706 irreducible k-points) on 4 vCPUs (AMD EPYC), summing to 52 s.", "BoltzTraP2, band interpolation and search for valleys (14 atoms, 6 bands, 377 irreducible k-points): 8 s on 4 vCPUs (Intel Xeon).", "Together these used 61 vCPU-minutes."]}}